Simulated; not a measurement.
{"material": "amorphous SiO₂/largely crystalline HfO₂ with an oxide layer of Sc", "family": "dipole layers between amorphous silica and largely crystalline hafnia", "design": {"dopant": "Sc", "codopant": null, "share": 50}, "added_cations_1e14_per_cm2": {"Sc": 7.26}, "method": "Learned potentials made this structure. NEP89 quenched the two films, and PET-MAD relaxed them, and then, with every mass set to 25 u, melted the middle of the stack at 5000 K, held it at 3200 K for 4.5 ps, cooled it to 1400 K in 9 ps and then to 100 K, and relaxed it. r²SCAN at 500 eV (PAW, Γ point, dipole correction) then relaxed it for up to 12 steps, towards 0.12 eV/Å. Atoms tagged 0 stayed where the potentials put them, and those tagged 2 moved as one body. The undoped stacks' and crystalline oxides' values were calculated beforehand in the DFT code, with the same PAW files. A threshold shift is the vacuum step of a blank, which is the same stack with a layer of HfO₂, less this stack's.", "check_against_measurements": "This method missed its check: for six elements, differences between mean shifts were 0.32 V off, where 0.25 was allowed and predicting no change gives 0.44. That supports a large change's direction, and not its size. The other quantities are unchecked. Measured with Sc alone, in other stacks: −0.05 V for a whole film of its oxide, with fixed charge taken out (Adachi et al., ECS Transactions 11(4), 157, 2007).", "limits": "There is no silicon channel, gate metal or fixed charge, and the layer was put at the interface by hand. The potentials have no explicit long-range electrostatics. PET-MAD's energies favour large dipoles more than r²SCAN's do, so it probably exaggerates differences between layers. The slab's free faces can set its gap. The melt's height is fixed by an assumed volume for each oxide, which the added thickness mostly repeats.", "note": "This is one small glass. Its step scatters from glass to glass by 0.6 to 1.2 V, depending on the layer, so only the mean of many is a prediction. A state's shares are as the DFT code divides it among the atoms, and another division would give other shares.", "zero_of_the_shifts": "The blank only adds HfO₂ to HfO₂, which should shift nothing, yet its vacuum step lies 0.26 ± 0.05 V from that of the stack with no layer, for an unknown cause. So the zero of these shifts is unsure by about that much, and those from the blank were mostly more negative than the measured ones. This layer's mean shift is negative from the blank and positive from the stack with no layer, so the calculation doesn't show which way it moves a threshold.", "threshold_shift_of_all_cells_V": {"mean": -0.062, "standard_error": 0.065, "cells": 127, "mean_from_the_stack_with_no_layer": 0.209}, "r2SCAN": {"vacuum_step_hafnia_less_silica_eV": -0.625, "slab_gap_eV": 4.087, "highest_filled_state_shares": {"O": 0.95, "Si": 0.0, "Hf": 0.05, "Sc": 0.0}, "lowest_empty_state_shares": {"O": 0.36, "Si": 0.02, "Hf": 0.29, "Sc": 0.34}, "threshold_shift_V": -1.2, "largest_force_left_eV_per_angstrom": 0.316, "dopants": {"Sc": {"effective_coordination_number": 4.72, "oxygen_bond_angstrom": 2.073, "share_of_its_oxygens_on_Si": 0.42, "share_of_its_oxygens_on_Hf": 0.58}}, "Si_O_Si_bridges": 43, "oxygens_on_one_Si": 10, "O_O_bonds": 0}, "structure_from_the_learned_potentials": {"cell_angstrom": [10.5, 10.5, 29.0], "elements": "O Si O O O O O O Si Si O O O Si O O O Si O O Si O O O Si Si O Si Si Si Si O O O O O O Si Si O Si O Si O O O O O Si Si O O O Si O O O Si O O Si O Si O O Si Si O O O O O Hf O O O Hf O O O O O O O O O Hf O Hf O O O O O O O Hf O O O O O Hf O Hf O O O Hf O Hf Hf Hf O O O Hf O Hf Hf O O O Hf Hf O Hf O Hf O O Hf O O O Hf O Hf Hf Hf O Hf O O O O O Sc Sc O O Sc O Sc O O O O O Sc Sc Sc O Sc", "tags": "11000011000111110101000110110001100010001001010111000100100101010110100021211122221122221212212211122111121222221212111121122122212211111212211111111111111111111111", "positions_angstrom": [[8.521, 2.652, 12.076], [0.785, 1.136, 9.554], [7.84, 9.416, 5.965], [8.157, 5.403, 7.755], [1.144, 0.239, 6.212], [3.814, 4.537, 5.953], [6.521, 8.95, 10.671], [6.474, 0.926, 10.089], [5.002, 1.686, 6.488], [2.759, 5.348, 6.915], [5.724, 2.92, 5.742], [3.202, 1.183, 11.695], [4.221, 9.863, 10.101], [2.95, 10.246, 11.001], [7.605, 7.511, 12.314], [0.849, 4.996, 13.784], [7.448, 3.324, 9.263], [8.505, 4.185, 11.677], [1.737, 1.59, 8.334], [2.266, 9.128, 12.072], [8.158, 5.497, 6.127], [0.932, 2.723, 6.014], [3.029, 6.828, 6.334], [9.209, 4.705, 10.28], [7.566, 6.019, 12.859], [9.995, 9.21, 9.018], [10.14, 8.757, 10.616], [2.204, 2.518, 11.72], [6.322, 9.556, 6.531], [4.019, 7.942, 6.949], [8.679, 4.283, 8.805], [4.878, 5.625, 10.406], [5.259, 8.794, 13.146], [1.177, 5.092, 6.814], [6.14, 9.698, 8.149], [0.122, 8.522, 5.969], [10.457, 10.439, 12.81], [4.744, 5.787, 8.811], [5.435, 4.437, 6.196], [9.903, 0.354, 9.067], [6.658, 8.823, 12.268], [5.652, 0.36, 5.871], [0.051, 3.935, 6.592], [4.137, 5.649, 15.556], [9.838, 3.474, 7.987], [5.219, 3.09, 10.549], [8.956, 8.503, 8.005], [1.614, 10.404, 10.171], [0.438, 9.07, 12.049], [6.136, 2.375, 9.441], [4.578, 7.365, 8.386], [5.369, 8.294, 6.118], [9.338, 4.465, 5.638], [0.645, 6.592, 14.046], [8.583, 6.984, 5.727], [2.973, 9.179, 6.859], [0.867, 2.229, 10.77], [1.333, 9.26, 6.816], [5.412, 1.902, 8.033], [2.891, 3.852, 11.135], [9.041, 8.372, 6.383], [1.835, 9.718, 14.834], [1.845, 1.586, 6.714], [9.265, 0.84, 17.717], [5.596, 4.886, 7.758], [4.476, 4.313, 11.347], [5.812, 10.002, 9.698], [3.397, 1.702, 6.305], [10.006, 6.52, 15.221], [3.217, 5.222, 8.498], [0.969, 8.95, 8.372], [6.674, 5.241, 5.498], [6.581, 7.762, 23.076], [9.824, 4.415, 17.585], [0.037, 6.024, 23.45], [4.054, 6.037, 19.96], [2.572, 9.917, 16.763], [9.348, 5.795, 19.793], [2.479, 9.52, 23.497], [5.284, 9.511, 23.446], [2.798, 4.264, 21.673], [0.078, 4.276, 21.486], [4.425, 2.467, 19.774], [9.565, 2.651, 19.879], [2.48, 6.014, 23.491], [8.053, 0.766, 21.685], [6.579, 0.763, 23.073], [7.725, 9.516, 23.502], [0.325, 4.338, 19.346], [0.084, 0.767, 21.489], [1.7, 7.961, 17.123], [0.029, 2.527, 23.44], [2.803, 0.765, 21.682], [4.272, 9.519, 15.574], [5.334, 7.757, 21.488], [8.056, 7.77, 21.692], [5.15, 0.547, 19.283], [7.133, 1.224, 14.919], [2.224, 6.913, 14.457], [5.327, 4.262, 21.48], [2.473, 2.519, 23.492], [1.893, 1.32, 16.222], [8.074, 9.756, 18.034], [1.287, 9.927, 18.549], [5.174, 4.386, 19.436], [0.086, 7.781, 21.497], [1.455, 2.618, 18.779], [8.05, 4.271, 21.68], [3.918, 6.014, 21.963], [7.72, 2.516, 23.491], [9.168, 6.02, 21.976], [1.33, 4.268, 23.069], [5.994, 4.942, 15.624], [5.333, 0.758, 21.485], [4.086, 9.428, 19.852], [5.282, 6.007, 23.442], [8.025, 5.218, 18.348], [3.739, 4.467, 18.011], [2.849, 6.184, 17.142], [0.44, 8.005, 18.762], [5.278, 2.515, 23.438], [6.986, 6.209, 14.346], [3.781, 0.804, 17.798], [1.336, 7.77, 23.08], [1.33, 0.768, 23.074], [6.577, 9.204, 19.239], [3.919, 9.515, 21.968], [7.725, 6.013, 23.5], [9.163, 2.52, 21.966], [6.539, 6.039, 19.475], [0.035, 9.528, 23.46], [3.914, 2.516, 21.962], [7.002, 6.211, 16.906], [6.835, 3.658, 18.438], [9.45, 9.616, 19.712], [2.904, 2.685, 17.395], [5.326, 3.132, 16.133], [6.576, 4.264, 23.068], [0.004, 0.935, 19.25], [9.172, 9.52, 21.98], [2.804, 7.767, 21.684], [5.237, 7.674, 19.391], [1.365, 6.068, 18.78], [9.941, 2.157, 14.683], [1.994, 2.64, 13.331], [6.977, 4.885, 11.823], [7.436, 10.0, 13.064], [10.026, 4.1, 15.447], [7.097, 2.302, 16.623], [1.966, 4.13, 16.128], [4.482, 4.564, 12.952], [1.1, 1.102, 14.36], [6.598, 0.792, 17.904], [6.17, 10.001, 14.856], [7.47, 9.106, 16.1], [4.26, 7.413, 17.687], [9.022, 5.24, 12.87], [9.254, 7.917, 17.674], [7.954, 3.986, 15.772], [8.577, 1.222, 13.429], [8.297, 7.323, 15.868], [3.285, 8.615, 14.017], [0.23, 7.709, 12.927], [2.796, 4.623, 14.229]]}, "structure_after_r2SCAN": {"cell_angstrom": [10.5, 10.5, 29.0], "elements": "O Si O O O O O O Si Si O O O Si O O O Si O O Si O O O Si Si O Si Si Si Si O O O O O O Si Si O Si O Si O O O O O Si Si O O O Si O O O Si O O Si O Si O O Si Si O O O O O Hf O O O Hf O O O O O O O O O Hf O Hf O O O O O O O Hf O O O O O Hf O Hf O O O Hf O Hf Hf Hf O O O Hf O Hf Hf O O O Hf Hf O Hf O Hf O O Hf O O O Hf O Hf Hf Hf O Hf O O O O O Sc Sc O O Sc O Sc O O O O O Sc Sc Sc O Sc", "tags": "11000011000111110101000110110001100010001001010111000100100101010110100021211122221122221212212211122111121222221212111121122122212211111212211111111111111111111111", "positions_angstrom": [[8.718, 2.379, 11.818], [0.816, 1.121, 9.568], [7.84, 9.416, 5.965], [8.157, 5.403, 7.755], [1.144, 0.239, 6.212], [3.814, 4.537, 5.953], [6.742, 8.894, 10.441], [6.516, 0.909, 10.084], [5.002, 1.686, 6.488], [2.759, 5.348, 6.915], [5.724, 2.92, 5.742], [3.343, 1.086, 11.596], [4.309, 9.768, 10.063], [3.019, 10.161, 10.922], [7.837, 7.201, 11.759], [0.944, 4.722, 13.572], [7.448, 3.324, 9.263], [8.632, 3.92, 11.549], [1.737, 1.59, 8.334], [2.358, 8.979, 11.912], [8.158, 5.497, 6.127], [0.932, 2.723, 6.014], [3.029, 6.828, 6.334], [9.319, 4.631, 10.234], [7.739, 5.842, 12.564], [9.995, 9.21, 9.018], [10.169, 8.714, 10.567], [2.329, 2.373, 11.793], [6.322, 9.556, 6.531], [4.019, 7.942, 6.949], [8.679, 4.283, 8.805], [4.915, 5.574, 10.416], [5.511, 8.49, 12.802], [1.177, 5.092, 6.814], [6.14, 9.698, 8.149], [0.122, 8.522, 5.969], [10.618, 10.227, 12.791], [4.744, 5.787, 8.811], [5.435, 4.437, 6.196], [9.903, 0.354, 9.067], [6.926, 8.532, 11.984], [5.652, 0.36, 5.871], [0.051, 3.935, 6.592], [4.235, 5.58, 15.507], [9.838, 3.474, 7.987], [5.233, 3.035, 10.537], [8.956, 8.503, 8.005], [1.667, 10.383, 10.131], [0.556, 8.904, 11.955], [6.157, 2.344, 9.428], [4.578, 7.365, 8.386], [5.369, 8.294, 6.118], [9.338, 4.465, 5.638], [0.814, 6.35, 13.756], [8.583, 6.984, 5.727], [2.973, 9.179, 6.859], [1.015, 2.219, 10.776], [1.333, 9.26, 6.816], [5.412, 1.902, 8.033], [3.087, 3.793, 11.514], [9.041, 8.372, 6.383], [2.065, 9.351, 14.702], [1.845, 1.586, 6.714], [9.983, 0.402, 17.12], [5.596, 4.886, 7.758], [4.692, 4.264, 11.433], [5.88, 9.978, 9.685], [3.397, 1.702, 6.305], [10.158, 6.35, 14.9], [3.217, 5.222, 8.498], [0.969, 8.95, 8.372], [6.674, 5.241, 5.498], [6.975, 7.555, 22.529], [10.001, 4.203, 17.059], [0.431, 5.816, 22.902], [4.392, 5.954, 19.261], [2.97, 9.421, 16.59], [9.736, 5.687, 19.286], [2.873, 9.312, 22.95], [5.678, 9.304, 22.899], [3.192, 4.057, 21.126], [0.472, 4.068, 20.939], [4.884, 2.245, 19.231], [9.92, 2.334, 19.329], [2.874, 5.806, 22.943], [8.448, 0.558, 21.138], [6.974, 0.555, 22.526], [8.12, 9.308, 22.955], [0.593, 3.963, 18.791], [0.478, 0.559, 20.942], [1.884, 7.53, 16.884], [0.424, 2.319, 22.893], [3.198, 0.557, 21.134], [4.541, 9.235, 15.146], [5.728, 7.549, 20.94], [8.45, 7.562, 21.144], [5.66, 0.356, 18.796], [7.184, 1.042, 14.469], [2.424, 6.605, 13.954], [5.721, 4.054, 20.933], [2.868, 2.311, 22.944], [2.106, 0.839, 16.252], [8.527, 9.616, 17.54], [1.746, 9.461, 18.409], [5.596, 4.166, 18.901], [0.48, 7.573, 20.95], [1.883, 2.364, 18.463], [8.444, 4.063, 21.132], [4.312, 5.806, 21.416], [8.115, 2.308, 22.944], [9.562, 5.812, 21.428], [1.724, 4.06, 22.522], [5.99, 4.814, 15.011], [5.727, 0.551, 20.938], [4.552, 9.271, 19.389], [5.677, 5.8, 22.894], [8.341, 5.278, 17.84], [3.995, 4.144, 17.723], [3.31, 6.076, 17.342], [0.599, 7.604, 18.526], [5.673, 2.307, 22.891], [7.101, 6.268, 13.958], [4.332, 0.467, 17.302], [1.73, 7.562, 22.532], [1.724, 0.561, 22.527], [7.007, 9.09, 18.757], [4.313, 9.308, 21.421], [8.12, 5.805, 22.953], [9.558, 2.312, 21.419], [6.908, 5.883, 19.096], [0.43, 9.32, 22.913], [4.308, 2.308, 21.414], [7.076, 6.064, 16.428], [7.206, 3.605, 17.861], [9.805, 9.353, 19.235], [3.369, 2.352, 16.992], [5.346, 2.983, 15.75], [6.97, 4.056, 22.521], [0.596, 0.643, 18.72], [9.566, 9.312, 21.433], [3.198, 7.56, 21.137], [5.703, 7.59, 18.887], [1.679, 5.73, 18.609], [9.999, 1.916, 14.496], [2.088, 2.301, 13.375], [7.098, 4.616, 11.668], [7.762, 9.609, 12.842], [9.98, 3.91, 14.952], [7.173, 2.227, 16.105], [2.288, 3.584, 15.798], [4.905, 4.485, 13.054], [1.202, 0.78, 14.481], [7.218, 0.748, 17.521], [6.364, 9.748, 14.475], [7.784, 9.004, 15.704], [4.445, 7.721, 17.324], [9.123, 4.957, 12.765], [9.359, 7.509, 17.334], [7.927, 3.85, 15.13], [8.775, 0.939, 13.193], [8.434, 7.178, 15.447], [3.485, 8.326, 13.72], [0.343, 7.464, 12.659], [2.878, 4.403, 14.138]]}, "run_times": ["melt and quench of 2 cells with the learned potential PET-MAD, 64 runs (164 atoms): 3,988 to 5,623 s each on 4 vCPUs (AMD EPYC).", "r²SCAN relaxation, 127 runs (164 atoms): 100 to 1,087 s each on 16 vCPUs (AMD EPYC, Intel Xeon).", "HSE06 single point, 4 runs (164 atoms): 388 to 533 s each on 16 vCPUs (AMD EPYC)."]}